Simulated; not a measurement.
{"formula": "ScAg2", "space_group": "I4/mmm", "property": "relaxed structure and ground state", "method": {"name": "LDA", "program": "dft", "in_general": "The crystal is relaxed with density functional theory in a plane-wave PAW code, using LDA, the local density approximation, with spin. DFT starts from a learned potential's guess (PET-MAD or PET-OMat) where that lies near the starting structure, and from the starting structure too where the guess goes far. A few collinear magnetic orders are tried wherever a moment survives, and the relaxation keeps the starting symmetry unless such an order lowers it. All this is at 0 K, for perfectly ordered crystals, without zero-point energy, spin–orbit coupling, a Hubbard U or long-range dispersion forces.", "caveats": ["Its PAW files were made for PBE, and in tests two programs' LDA formation energies typically differed by 0.01 eV per atom, and by 0.02 in oxides."]}, "structure": {"cell": {"a": 3.463, "c": 8.675}, "sites": [["Sc", "2a", 0, 0, 0], ["Ag", "4e", 0, 0, 0.3331]], "relaxed_in": "LDA", "starting_structure": "a calculated one from the Materials Project", "before_relaxation": {"space_group": "I4/mmm", "cell": {"a": 3.538, "c": 8.926}, "sites": [["Sc", "2a", 0, 0, 0], ["Ag", "4e", 0, 0, 0.3334]]}}, "values": {"volume_Å3_per_atom": 17.34, "density_g_per_cm3": 8.32, "formation_energy_eV_per_atom": -0.37, "band_gap_eV": 0.0, "magnetic_order": "none"}, "notes_on_the_results": {"notes": ["Relaxed ScAg₂: space group I4/mmm, 3 atoms in the primitive cell, 17.34 Å³ per atom, 8.32 g/cm³", "Neighbours: Sc has 10 Ag (8 at 2.84 and 2 at 2.89 Å) and 4 Sc at 3.46 Å. Ag has 5 Ag (4 at 2.84 and 1 at 2.90 Å) and 5 Sc (4 at 2.84 and 1 at 2.89 Å).", "Formation energy: −0.370 eV per atom, from hcp Sc (space group P6_3/mmc) and fcc Ag (space group Fm-3m).", "Magnetism: no moments. No lower state came from starting with parallel spins.", "Band gap (LDA): none, so it is a metal. The density of states at the Fermi level, averaged over about 0.1 eV, is 0.38 per eV per atom."]}, "run_times": {"this_calculation": ["LDA single point, 4 runs (3 atoms): from 4 s (576 k-points, spin-polarised, light settings) to 8 s (200 k-points, spin-polarised) on 4 vCPUs (Intel Xeon), summing to 21 s.", "LDA relaxation, 2 runs (3 atoms, 5 steps): 11 s (864 k-points) and 14 s (4,000 k-points) on 4 vCPUs (Intel Xeon).", "LDA single point with band energies (3 atoms, 864 k-points, bands at 348 k-points): 19 s on 4 vCPUs (Intel Xeon).", "Together these used 4.3 vCPU-minutes."]}}